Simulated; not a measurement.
{"formula": "HfZrO4", "space_group": "Cmmm", "property": "band gap under pressure", "method": {"name": "r²SCAN, from cells of slightly less and more volume with the shape and atoms relaxed, at 0 K", "program": "dft", "known_error": "In our tests of r²SCAN on nine mostly stiff crystals without moments, the gap's dE/d ln V was on average 1.0 eV from the measured one and its dE/dP 7 meV per GPa, though a soft crystal's error per GPa can be many times that."}, "notes": ["The slopes leave out spin–orbit coupling, which can change them.", "The remaining notes are on the crystal's structure and ground state.", "The gap in r²SCAN is typically 20 to 30% too narrow, by our tests."], "caution": "The crystal's structure or ground state is in some doubt; see the notes after the results.", "values": {"gap_slope_with_pressure_meV_per_GPa": 17.7, "gap_slope_with_log_volume_eV": -3.83, "least_direct_gap_slope_with_log_volume_eV": -3.75, "hydrostatic_bulk_modulus_GPa": 216}, "structure": {"cell": {"a": 6.856, "b": 6.871, "c": 3.239}, "sites": [["Hf", "2a", 0, 0, 0], ["Zr", "2c", 0.5, 0, 0.5], ["O", "4g", 0.3043, 0, 0], ["O", "4j", 0, 0.1935, 0.5]], "relaxed_in": "r²SCAN", "starting_structure": "a calculated one from the Materials Project"}, "ground_state": {"method": "r²SCAN", "program": "dft", "energy_above_hull_meV_per_atom": 52, "band_gap_eV": 4.2, "band_gap_with_spin_orbit_eV": 4.2, "magnetic_order": "none"}, "notes_on_the_results": {"notes": ["With 2% less and more volume (steps of 0.02 in ln V), and the shape and atoms relaxed, the pressure changes by +4.52 and −4.13 GPa, which is a bulk modulus of 216 GPa. Each 1% of volume changes a by 0.39%, b by 0.41% and c by 0.20%.", "The r²SCAN gap changes by +78 meV when squeezed and by −75 meV when stretched, so dE/d ln V is −3.83 eV and dE/dP is 17.7 meV per GPa.", "The least direct gap changes by +78 meV when squeezed and by −72 meV when stretched, so its dE/d ln V is −3.75 eV and its dE/dP is 17.4 meV per GPa.", "The remaining notes are on the crystal's structure and ground state.", "Another structure of this formula, one from the Materials Project in space group I4_1md, lies 15 meV per atom below the crystal."]}, "run_times": {"this_property": ["r²SCAN relaxation in a fixed cell, 6 runs (6 atoms, 512 k-points): from 8 s (1 step) to 22 s (4 steps) on 4 vCPUs (AMD EPYC), summing to 86 s.", "r²SCAN single point with band energies, 3 runs (6 atoms, 128 k-points, bands at 59 k-points): 3 to 4 s each on 4 vCPUs (AMD EPYC), summing to 10 s.", "Together these used 6.4 vCPU-minutes."]}}